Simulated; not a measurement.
{"material": "amorphous Zr₁O₁.₂₂N₀.₅₂ on SiGe", "family": "amorphous insulators on silicon, germanium and other cubic channels", "design": {"channel": "SiGe", "host": "Zr", "guest": null, "share": 0.3, "nitrogen": 0.3}, "what": "one periodic stack of amorphous Zr₁O₁.₂₂N₀.₅₂ and SiGe(001), with two interfaces", "formula": "Zr45Ge44N28O64Si44", "method": "A stack is periodic, with two abrupt interfaces on SiGe(001), and has no native oxide, interlayer, hydrogen or fixed charge. The insulator has just enough extra anions to take the electrons of the faces' cut bonds. The channel is an unstrained, ordered cell of eight atoms, and not a random alloy. The insulator was melted and quenched between the faces by the learned potential PET-MAD, with every mass set to 25 u, under restraints that keep the channel whole, its back bonds free of anions, the anions apart and the film unpolarised. Then r²SCAN relaxed it for up to about eight steps at one k-point, with the channel's inner planes held, and lined up the two sides by the potentials at their atoms. The insulator's edges are medians over 6 cells of the glass alone, which PET-MAD quenched and r²SCAN relaxed. They are from PBE0 with 1/ε∞ of exact exchange, in one snapshot of PET-MAD's zero-point and 300 K vibrations. The channel's edges are HSE06's at r²SCAN's lattice, with the valence edge raised as spin–orbit coupling raises r²SCAN's. The code is our DFT code, but for the channel's lattice and spin–orbit shift and the glass's ε∞, which are VASP's.", "check_against_measurements": {"summary": "This method failed its check, against internal photoemission from one group on 12 channels and photoemission from seven groups on silicon. Between channels, a change in the insulator's conduction edge over the channel's valence edge was 0.68 eV off (root mean square), where 0.5 was allowed and predicting no change gives 0.70. A change of insulator was 0.69 eV off for electrons, against 0.64, and 0.87 for holes, against 0.92. Without silica, both were about twice as far off as predicting no change. Against internal photoemission, the conduction edges of insulators other than silica lay 0.5 eV too low on silicon, on average, and 0.5 eV too high on germanium. Barriers for holes were 0.7 eV too high on average, and Al₂O₃'s and HfO₂'s on silicon 0.9 to 2.3 eV too high. Nine of the alloy channels weren't compared, SiGe among them. The channel's gap, which the barrier for electrons subtracts, is unchecked, as are the density, the permittivity and the bonds.", "properties": {}}, "caveats": ["The potential feels no long-range field, and it sets where the ions near the interface end up, and so the interface's dipole. Melting eight pairs again in r²SCAN moved their mean barriers by up to 0.7 eV, and the standard errors leave that out.", "A stack has a gap if r²SCAN gives it over 0.3 eV at its one k-point. The others are averaged in, and the mean is unsound if they are the majority.", "By our own rule, a cell is partly crystallised if its cations' strongest Bragg peak is over half a perfect crystal's. Glassy ones have 0.15 to 0.4 of it, and some lie between.", "The hybrid's gaps of these glasses can miss those of real films by about 2 eV either way. Silica's is 9.9 eV against a measured 8.9 (Afanas'ev and Stesmans, 2000)."], "this_stack": {"electron_barrier_ev": 0.941, "hole_barrier_ev": 2.121, "r2scan_gap_at_one_k_point_ev": 0.966}, "mean_of_all_stacks": {"electron_barrier_ev": 1.036, "hole_barrier_ev": 2.025, "percent_with_a_gap": 100.0}, "partly_crystallised": false, "strongest_bragg_peak_of_the_cations": 0.288, "mean_atom_of_the_channel_faces": {"bonds_to_insulator_anions": 2.062, "bonds_to_insulator_cations": 0.062, "bonds_along_the_face": 0.0, "share_with_under_four_bonds": 0.0}, "largest_force_left_ev_angstrom": 0.098, "quench_ps": 13.8, "structure_from_learned_potential": {"lattice_angstrom": [[11.106, 0.0, 0.0], [0.0, 11.106, 0.0], [0.0, 0.0, 30.514]], "sites_fractional": [["Si", 0.0424, 0.0244, 0.4594], ["Ge", 0.2495, 0.2296, 0.4601], ["Si", 0.0093, 0.508, 0.4616], ["Ge", 0.2229, 0.7202, 0.4602], ["Si", 0.5157, 0.0223, 0.455], ["Ge", 0.7145, 0.2409, 0.4578], ["Si", 0.5333, 0.5222, 0.4525], ["Ge", 0.7423, 0.7417, 0.4453], ["Si", 0.1265, 0.3757, 0.416], ["Ge", 0.3778, 0.1224, 0.4083], ["Si", 0.1227, 0.8727, 0.4127], ["Ge", 0.3787, 0.6239, 0.4123], ["Si", 0.6222, 0.3791, 0.4059], ["Ge", 0.8823, 0.125, 0.4173], ["Si", 0.6208, 0.8863, 0.4078], ["Ge", 0.8909, 0.6194, 0.4084], ["Si", 0.0041, 0.2525, 0.3682], ["Ge", 0.2464, 0.9967, 0.3649], ["Si", 0.0057, 0.7521, 0.3643], ["Ge", 0.2475, 0.4989, 0.3665], ["Si", 0.501, 0.2492, 0.3634], ["Ge", 0.7535, 0.0069, 0.3653], ["Si", 0.4999, 0.753, 0.3651], ["Ge", 0.7533, 0.5021, 0.3632], ["Si", 0.1223, 0.125, 0.3185], ["Ge", 0.3778, 0.375, 0.3185], ["Si", 0.1223, 0.625, 0.3185], ["Ge", 0.3778, 0.875, 0.3185], ["Si", 0.6223, 0.125, 0.3185], ["Ge", 0.8778, 0.375, 0.3185], ["Si", 0.6223, 0.625, 0.3185], ["Ge", 0.8778, 0.875, 0.3185], ["Si", 0.0027, 0.0, 0.273], ["Ge", 0.2472, 0.25, 0.273], ["Si", 0.0027, 0.5, 0.273], ["Ge", 0.2472, 0.75, 0.273], ["Si", 0.5027, 0.0, 0.273], ["Ge", 0.7472, 0.25, 0.273], ["Si", 0.5027, 0.5, 0.273], ["Ge", 0.7472, 0.75, 0.273], ["Si", 0.1223, 0.375, 0.2275], ["Ge", 0.3778, 0.125, 0.2275], ["Si", 0.1223, 0.875, 0.2275], ["Ge", 0.3778, 0.625, 0.2275], ["Si", 0.6223, 0.375, 0.2275], ["Ge", 0.8778, 0.125, 0.2275], ["Si", 0.6223, 0.875, 0.2275], ["Ge", 0.8778, 0.625, 0.2275], ["Si", 0.0027, 0.25, 0.182], ["Ge", 0.2472, 0.0, 0.182], ["Si", 0.0027, 0.75, 0.182], ["Ge", 0.2472, 0.5, 0.182], ["Si", 0.5027, 0.25, 0.182], ["Ge", 0.7472, 0.0, 0.182], ["Si", 0.5027, 0.75, 0.182], ["Ge", 0.7472, 0.5, 0.182], ["Si", 0.1223, 0.125, 0.1365], ["Ge", 0.3778, 0.375, 0.1365], ["Si", 0.1223, 0.625, 0.1365], ["Ge", 0.3778, 0.875, 0.1365], ["Si", 0.6223, 0.125, 0.1365], ["Ge", 0.8778, 0.375, 0.1365], ["Si", 0.6223, 0.625, 0.1365], ["Ge", 0.8778, 0.875, 0.1365], ["Si", 0.0112, 0.9937, 0.0919], ["Ge", 0.2539, 0.2432, 0.0906], ["Si", 0.9969, 0.5088, 0.091], ["Ge", 0.2474, 0.7398, 0.089], ["Si", 0.5034, 0.0068, 0.0892], ["Ge", 0.74, 0.2572, 0.0896], ["Si", 0.5011, 0.4984, 0.0882], ["Ge", 0.743, 0.7549, 0.0917], ["Si", 0.1259, 0.3784, 0.0532], ["Ge", 0.3914, 0.1339, 0.038], ["Si", 0.1139, 0.8557, 0.0433], ["Ge", 0.375, 0.6183, 0.0395], ["Si", 0.6022, 0.3683, 0.0384], ["Ge", 0.8897, 0.1311, 0.0537], ["Si", 0.6217, 0.8803, 0.0448], ["Ge", 0.8667, 0.6338, 0.0444], ["Si", 0.0026, 0.2654, 0.0096], ["Ge", 0.2776, 0.958, 0.0066], ["Si", 0.9592, 0.7712, 0.9936], ["Ge", 0.2442, 0.467, 0.9963], ["Si", 0.4433, 0.2474, 0.9668], ["Ge", 0.7744, 0.0038, 0.0069], ["Si", 0.5028, 0.7544, 0.9991], ["Ge", 0.6954, 0.5471, 0.0021], ["N", 0.3058, 0.2501, 0.7683], ["N", 0.5545, 0.4916, 0.7634], ["Zr", 0.2002, 0.8886, 0.8271], ["N", 0.5964, 0.684, 0.6419], ["Zr", 0.8261, 0.347, 0.6664], ["Zr", 0.1553, 0.3599, 0.7276], ["O", 0.5849, 0.1441, 0.4751], ["O", 0.1292, 0.2607, 0.8819], ["N", 0.7918, 0.7975, 0.4998], ["O", 0.0034, 0.9657, 0.5078], ["Zr", 0.3833, 0.8644, 0.5454], ["Zr", 0.9223, 0.4492, 0.8235], ["Zr", 0.0959, 0.3513, 0.6061], ["O", 0.9781, 0.4217, 0.7182], ["O", 0.8228, 0.949, 0.8405], ["Zr", 0.9659, 0.5209, 0.9301], ["O", 0.2672, 0.8191, 0.8844], ["Zr", 0.7484, 0.2911, 0.9507], ["Zr", 0.6791, 0.1128, 0.5998], ["Zr", 0.6893, 0.0667, 0.7211], ["N", 0.7423, 0.2799, 0.6088], ["Zr", 0.3969, 0.6765, 0.8655], ["O", 0.4076, 0.1372, 0.9317], ["Zr", 0.6571, 0.6336, 0.7918], ["Zr", 0.5961, 0.5547, 0.6943], ["Zr", 0.5096, 0.2045, 0.8709], ["O", 0.762, 0.4976, 0.9482], ["Zr", 0.8627, 0.6248, 0.6167], ["N", 0.74, 0.8073, 0.8991], ["O", 0.9338, 0.4492, 0.6101], ["O", 0.583, 0.7152, 0.7336], ["N", 0.258, 0.0179, 0.6757], ["O", 0.1027, 0.8257, 0.7723], ["Zr", 0.4519, 0.8292, 0.7586], ["O", 0.8314, 0.5515, 0.8694], ["O", 0.4622, 0.948, 0.4961], ["O", 0.8001, 0.5367, 0.6779], ["N", 0.6392, 0.6227, 0.4696], ["Zr", 0.1085, 0.0856, 0.5521], ["O", 0.9064, 0.7266, 0.6716], ["N", 0.2639, 0.9963, 0.5655], ["O", 0.5948, 0.835, 0.8044], ["O", 0.9847, 0.2487, 0.6506], ["Zr", 0.3988, 0.4056, 0.7935], ["N", 0.3255, 0.7545, 0.8053], ["O", 0.7431, 0.0372, 0.5468], ["Zr", 0.1997, 0.6295, 0.7772], ["Zr", 0.6368, 0.92, 0.8599], ["Zr", 0.3512, 0.078, 0.6167], ["O", 0.8783, 0.8943, 0.9797], ["O", 0.7027, 0.3031, 0.514], ["O", 0.2294, 0.0463, 0.8635], ["O", 0.3318, 0.7517, 0.7107], ["Zr", 0.8904, 0.898, 0.649], ["Zr", 0.9263, 0.8839, 0.7889], ["N", 0.9576, 0.045, 0.906], ["Zr", 0.3819, 0.1115, 0.7257], ["O", 0.9076, 0.3496, 0.982], ["Zr", 0.6823, 0.6785, 0.5316], ["N", 0.9824, 0.9965, 0.6017], ["N", 0.5058, 0.1783, 0.5898], ["O", 0.0732, 0.3234, 0.7933], ["Zr", 0.4995, 0.2962, 0.5309], ["N", 0.8363, 0.2776, 0.807], ["O", 0.5591, 0.2943, 0.933], ["O", 0.3977, 0.2158, 0.6706], ["O", 0.7936, 0.5071, 0.7745], ["O", 0.5015, 0.425, 0.5807], ["Zr", 0.4678, 0.6002, 0.6019], ["N", 0.7165, 0.9857, 0.6567], ["O", 0.1134, 0.662, 0.711], ["O", 0.1784, 0.4599, 0.5645], ["N", 0.2947, 0.6632, 0.6112], ["O", 0.3441, 0.3004, 0.8558], ["O", 0.1069, 0.6061, 0.4827], ["O", 0.799, 0.7926, 0.5928], ["N", 0.9731, 0.7058, 0.9432], ["O", 0.826, 0.0202, 0.7605], ["Zr", 0.5172, 0.33, 0.6408], ["N", 0.5137, 0.9625, 0.715], ["O", 0.7322, 0.1196, 0.9689], ["Zr", 0.2272, 0.4364, 0.8935], ["O", 0.8427, 0.2893, 0.898], ["O", 0.5196, 0.7275, 0.5535], ["O", 0.3452, 0.5635, 0.9109], ["N", 0.5713, 0.6105, 0.8511], ["N", 0.2805, 0.4957, 0.7432], ["O", 0.0266, 0.5718, 0.7872], ["N", 0.2635, 0.7528, 0.5163], ["Zr", 0.5687, 0.8599, 0.6588], ["O", 0.6771, 0.1108, 0.8712], ["Zr", 0.1906, 0.2, 0.8214], ["N", 0.6379, 0.3708, 0.6887], ["Zr", 0.8561, 0.1378, 0.8582], ["O", 0.2217, 0.9836, 0.9517], ["O", 0.0133, 0.6802, 0.5861], ["O", 0.0555, 0.4864, 0.8725], ["Zr", 0.1695, 0.6358, 0.5598], ["N", 0.1344, 0.4814, 0.9526], ["O", 0.5626, 0.1791, 0.7468], ["Zr", 0.8632, 0.91, 0.5459], ["O", 0.0274, 0.8355, 0.8478], ["O", 0.4672, 0.9254, 0.6112], ["N", 0.5994, 0.6593, 0.9715], ["O", 0.8401, 0.739, 0.7679], ["O", 0.3391, 0.2521, 0.5093], ["O", 0.0266, 0.0818, 0.8088], ["N", 0.4393, 0.5012, 0.6623], ["Zr", 0.9311, 0.6031, 0.7265], ["Zr", 0.3715, 0.9492, 0.9099], ["Zr", 0.8442, 0.3673, 0.5533], ["Zr", 0.9156, 0.8608, 0.9013], ["O", 0.9944, 0.2584, 0.5577], ["O", 0.4991, 0.822, 0.8952], ["O", 0.4048, 0.8593, 0.9769], ["O", 0.7585, 0.5435, 0.5663], ["Zr", 0.1832, 0.8753, 0.7126], ["O", 0.2866, 0.5239, 0.8302], ["O", 0.0925, 0.188, 0.9792], ["O", 0.337, 0.3501, 0.9644], ["O", 0.1868, 0.1863, 0.6081], ["O", 0.9265, 0.4497, 0.4995], ["Zr", 0.9391, 0.1898, 0.7595], ["N", 0.1387, 0.1248, 0.4825], ["O", 0.0988, 0.1834, 0.7215], ["O", 0.4855, 0.4482, 0.4944], ["O", 0.4689, 0.0289, 0.8579], ["N", 0.7963, 0.2207, 0.7173], ["O", 0.2918, 0.9691, 0.7645], ["O", 0.5574, 0.306, 0.8195], ["Zr", 0.6721, 0.3334, 0.7625], ["Zr", 0.2737, 0.585, 0.6754], ["Zr", 0.6838, 0.6366, 0.9043], ["O", 0.1793, 0.4252, 0.6633], ["Zr", 0.0816, 0.0958, 0.6604], ["Zr", 0.1152, 0.113, 0.9209], ["N", 0.014, 0.9488, 0.696]]}, "structure_after_r2scan": {"lattice_angstrom": [[11.106, 0.0, 0.0], [0.0, 11.106, 0.0], [0.0, 0.0, 30.514]], "sites_fractional": [["Si", 0.0377, 0.0214, 0.457], ["Ge", 0.2459, 0.2266, 0.4585], ["Si", 0.0055, 0.5052, 0.4602], ["Ge", 0.2178, 0.7173, 0.4607], ["Si", 0.514, 0.0168, 0.4519], ["Ge", 0.712, 0.2366, 0.456], ["Si", 0.5295, 0.5186, 0.4511], ["Ge", 0.7384, 0.7377, 0.444], ["Si", 0.1248, 0.3732, 0.4159], ["Ge", 0.3746, 0.1207, 0.4072], ["Si", 0.1205, 0.8687, 0.412], ["Ge", 0.3736, 0.623, 0.4128], ["Si", 0.6197, 0.3761, 0.4052], ["Ge", 0.8791, 0.1234, 0.4165], ["Si", 0.6212, 0.8819, 0.4063], ["Ge", 0.8869, 0.6179, 0.4077], ["Si", 0.0023, 0.2514, 0.3676], ["Ge", 0.2442, 0.9936, 0.364], ["Si", 0.0031, 0.7497, 0.3634], ["Ge", 0.2452, 0.4973, 0.366], ["Si", 0.4993, 0.2472, 0.3626], ["Ge", 0.7521, 0.0051, 0.3643], ["Si", 0.4966, 0.7504, 0.3647], ["Ge", 0.7508, 0.4992, 0.3625], ["Si", 0.1223, 0.125, 0.3185], ["Ge", 0.3778, 0.375, 0.3185], ["Si", 0.1223, 0.625, 0.3185], ["Ge", 0.3778, 0.875, 0.3185], ["Si", 0.6223, 0.125, 0.3185], ["Ge", 0.8778, 0.375, 0.3185], ["Si", 0.6223, 0.625, 0.3185], ["Ge", 0.8778, 0.875, 0.3185], ["Si", 0.0027, 0.0, 0.273], ["Ge", 0.2472, 0.25, 0.273], ["Si", 0.0027, 0.5, 0.273], ["Ge", 0.2472, 0.75, 0.273], ["Si", 0.5027, 0.0, 0.273], ["Ge", 0.7472, 0.25, 0.273], ["Si", 0.5027, 0.5, 0.273], ["Ge", 0.7472, 0.75, 0.273], ["Si", 0.1223, 0.375, 0.2275], ["Ge", 0.3778, 0.125, 0.2275], ["Si", 0.1223, 0.875, 0.2275], ["Ge", 0.3778, 0.625, 0.2275], ["Si", 0.6223, 0.375, 0.2275], ["Ge", 0.8778, 0.125, 0.2275], ["Si", 0.6223, 0.875, 0.2275], ["Ge", 0.8778, 0.625, 0.2275], ["Si", 0.0027, 0.25, 0.182], ["Ge", 0.2472, 0.0, 0.182], ["Si", 0.0027, 0.75, 0.182], ["Ge", 0.2472, 0.5, 0.182], ["Si", 0.5027, 0.25, 0.182], ["Ge", 0.7472, 0.0, 0.182], ["Si", 0.5027, 0.75, 0.182], ["Ge", 0.7472, 0.5, 0.182], ["Si", 0.1223, 0.125, 0.1365], ["Ge", 0.3778, 0.375, 0.1365], ["Si", 0.1223, 0.625, 0.1365], ["Ge", 0.3778, 0.875, 0.1365], ["Si", 0.6223, 0.125, 0.1365], ["Ge", 0.8778, 0.375, 0.1365], ["Si", 0.6223, 0.625, 0.1365], ["Ge", 0.8778, 0.875, 0.1365], ["Si", 0.0101, 0.9951, 0.0923], ["Ge", 0.2536, 0.2428, 0.091], ["Si", 0.9971, 0.5081, 0.0913], ["Ge", 0.246, 0.7401, 0.0894], ["Si", 0.5034, 0.0068, 0.0892], ["Ge", 0.7406, 0.2578, 0.09], ["Si", 0.4997, 0.4991, 0.0881], ["Ge", 0.7433, 0.755, 0.0915], ["Si", 0.1252, 0.3776, 0.0532], ["Ge", 0.3879, 0.1305, 0.0379], ["Si", 0.1116, 0.856, 0.0436], ["Ge", 0.3736, 0.6191, 0.0395], ["Si", 0.6027, 0.3693, 0.0382], ["Ge", 0.8894, 0.1318, 0.0531], ["Si", 0.6211, 0.8802, 0.0445], ["Ge", 0.8666, 0.6316, 0.0434], ["Si", 0.0022, 0.2659, 0.0089], ["Ge", 0.274, 0.9569, 0.0066], ["Si", 0.9586, 0.7712, 0.9943], ["Ge", 0.2467, 0.4642, 0.9969], ["Si", 0.4387, 0.2428, 0.9687], ["Ge", 0.774, 0.0038, 0.0069], ["Si", 0.5, 0.7556, 0.9991], ["Ge", 0.6924, 0.55, 0.0005], ["N", 0.3071, 0.2369, 0.7675], ["N", 0.5582, 0.4596, 0.7655], ["Zr", 0.1892, 0.8846, 0.8248], ["N", 0.5957, 0.6706, 0.6447], ["Zr", 0.826, 0.331, 0.6672], ["Zr", 0.1481, 0.3492, 0.7284], ["O", 0.584, 0.1376, 0.4721], ["O", 0.1253, 0.2541, 0.8793], ["N", 0.7886, 0.79, 0.4987], ["O", 0.9984, 0.9613, 0.5047], ["Zr", 0.3835, 0.8593, 0.5426], ["Zr", 0.9134, 0.4266, 0.8225], ["Zr", 0.0913, 0.3435, 0.6053], ["O", 0.9733, 0.4042, 0.7131], ["O", 0.8182, 0.9521, 0.8388], ["Zr", 0.9685, 0.5167, 0.9358], ["O", 0.2606, 0.8151, 0.8833], ["Zr", 0.7417, 0.2944, 0.952], ["Zr", 0.6807, 0.1049, 0.5978], ["Zr", 0.6927, 0.0376, 0.7205], ["N", 0.7388, 0.2736, 0.6079], ["Zr", 0.3803, 0.6715, 0.8646], ["O", 0.4002, 0.1337, 0.9335], ["Zr", 0.6673, 0.5906, 0.7972], ["Zr", 0.5953, 0.5376, 0.6973], ["Zr", 0.5014, 0.1989, 0.8734], ["O", 0.757, 0.4989, 0.9455], ["Zr", 0.8534, 0.6147, 0.6176], ["N", 0.7425, 0.7922, 0.8929], ["O", 0.9292, 0.4407, 0.6098], ["O", 0.5795, 0.6843, 0.7437], ["N", 0.2626, 0.013, 0.6739], ["O", 0.0928, 0.8097, 0.7698], ["Zr", 0.4574, 0.8109, 0.7587], ["O", 0.7869, 0.5393, 0.8523], ["O", 0.4593, 0.9394, 0.4921], ["O", 0.7937, 0.5228, 0.6768], ["N", 0.6349, 0.619, 0.4679], ["Zr", 0.1071, 0.0792, 0.5492], ["O", 0.8973, 0.717, 0.6726], ["N", 0.264, 0.9904, 0.5629], ["O", 0.588, 0.877, 0.7987], ["O", 0.9803, 0.234, 0.6465], ["Zr", 0.3956, 0.3936, 0.7936], ["N", 0.3165, 0.7476, 0.8042], ["O", 0.744, 0.0322, 0.5444], ["Zr", 0.1939, 0.62, 0.7746], ["Zr", 0.6293, 0.918, 0.8588], ["Zr", 0.3537, 0.0732, 0.6137], ["O", 0.8743, 0.8915, 0.9791], ["O", 0.7009, 0.2966, 0.5121], ["O", 0.2281, 0.0385, 0.8645], ["O", 0.3132, 0.7317, 0.713], ["Zr", 0.8957, 0.8861, 0.6462], ["Zr", 0.916, 0.8531, 0.7918], ["N", 0.957, 0.0393, 0.9052], ["Zr", 0.3871, 0.0983, 0.7245], ["O", 0.9075, 0.3528, 0.9813], ["Zr", 0.6796, 0.6707, 0.5302], ["N", 0.9833, 0.9862, 0.597], ["N", 0.507, 0.1714, 0.5871], ["O", 0.0673, 0.301, 0.7913], ["Zr", 0.4982, 0.2915, 0.529], ["N", 0.8378, 0.2442, 0.8069], ["O", 0.5546, 0.2903, 0.9353], ["O", 0.4105, 0.2007, 0.6692], ["O", 0.7972, 0.4666, 0.7693], ["O", 0.499, 0.4173, 0.5796], ["Zr", 0.467, 0.5897, 0.6031], ["N", 0.7205, 0.978, 0.654], ["O", 0.1035, 0.6257, 0.7097], ["O", 0.1671, 0.4562, 0.5631], ["N", 0.293, 0.6493, 0.6127], ["O", 0.342, 0.2999, 0.8561], ["O", 0.1008, 0.6052, 0.481], ["O", 0.7932, 0.7842, 0.5914], ["N", 0.9744, 0.7049, 0.9443], ["O", 0.8412, 0.9848, 0.7545], ["Zr", 0.5237, 0.3187, 0.6395], ["N", 0.5127, 0.9344, 0.7088], ["O", 0.7362, 0.1216, 0.9687], ["Zr", 0.2176, 0.4314, 0.8907], ["O", 0.8283, 0.2942, 0.8972], ["O", 0.5177, 0.7176, 0.5542], ["O", 0.3371, 0.5528, 0.91], ["N", 0.5524, 0.6112, 0.8491], ["N", 0.2812, 0.4803, 0.744], ["O", 0.024, 0.5458, 0.7864], ["N", 0.2593, 0.7455, 0.5171], ["Zr", 0.5734, 0.8519, 0.6521], ["O", 0.6668, 0.0995, 0.8781], ["Zr", 0.1909, 0.1845, 0.8195], ["N", 0.6394, 0.3529, 0.6901], ["Zr", 0.8392, 0.1328, 0.8634], ["O", 0.2164, 0.9785, 0.9519], ["O", 0.0084, 0.6748, 0.5891], ["O", 0.0316, 0.4793, 0.8756], ["Zr", 0.1651, 0.6319, 0.5624], ["N", 0.1352, 0.4788, 0.9534], ["O", 0.5645, 0.149, 0.746], ["Zr", 0.8621, 0.9026, 0.5438], ["O", 0.0216, 0.8209, 0.8488], ["O", 0.4688, 0.9215, 0.6058], ["N", 0.5943, 0.6606, 0.9701], ["O", 0.8319, 0.7074, 0.7711], ["O", 0.3378, 0.2473, 0.507], ["O", 0.0626, 0.0484, 0.8012], ["N", 0.4418, 0.4869, 0.6625], ["Zr", 0.9268, 0.5819, 0.7252], ["Zr", 0.3656, 0.9427, 0.9096], ["Zr", 0.8422, 0.3613, 0.5523], ["Zr", 0.9131, 0.8538, 0.9027], ["O", 0.9918, 0.2531, 0.5555], ["O", 0.496, 0.8157, 0.8944], ["O", 0.4025, 0.8583, 0.9766], ["O", 0.7545, 0.5357, 0.5652], ["Zr", 0.1899, 0.8749, 0.7122], ["O", 0.2705, 0.5183, 0.8301], ["O", 0.0894, 0.189, 0.9774], ["O", 0.3355, 0.3477, 0.9667], ["O", 0.1883, 0.1799, 0.6048], ["O", 0.9214, 0.4465, 0.4977], ["Zr", 0.9429, 0.155, 0.7589], ["N", 0.1357, 0.1198, 0.4797], ["O", 0.0931, 0.1742, 0.718], ["O", 0.4826, 0.4431, 0.4928], ["O", 0.4614, 0.0262, 0.8596], ["N", 0.7987, 0.1935, 0.717], ["O", 0.2937, 0.9605, 0.7626], ["O", 0.5559, 0.2801, 0.8193], ["Zr", 0.6711, 0.3029, 0.7624], ["Zr", 0.271, 0.5674, 0.6758], ["Zr", 0.6664, 0.6329, 0.9025], ["O", 0.1797, 0.4073, 0.6628], ["Zr", 0.0855, 0.087, 0.6569], ["Zr", 0.1144, 0.1096, 0.92], ["N", 0.0246, 0.9376, 0.6892]]}, "definitions": "The barrier for holes is the channel's valence edge less the insulator's, and that for electrons is the insulator's conduction edge less the channel's. By our own rule, the glass's valence edge passes over one filled level for every 20 anions, which in oxides usually puts it 0.2 to 0.7 eV under the highest, and with nitrogen can put it further. Its conduction edge passes over up to as many empty levels that are spread over fewer than ten atoms.", "run_times": ["r²SCAN and HSE06 on the channel's crystal in our DFT code (8 atoms): 40 s on 16 vCPUs (AMD EPYC).", "melt, quench and vibrations of the glass with PET-MAD, 6 runs (104 atoms): 971 to 1,063 s each on 4 vCPUs (Intel Xeon).", "r²SCAN relaxation of the glass in our DFT code, 6 runs (104 atoms): 170 to 737 s each on 16 vCPUs (AMD EPYC, Intel Xeon).", "levels of the glass in our DFT code, once with HSE06 and twice with dielectric-dependent PBE0, 6 runs (104 atoms): 196 to 288 s each on 16 vCPUs (AMD EPYC).", "melt and quench of the insulator on the channel with PET-MAD, 10 runs (225 atoms): 432 to 1,159 s each on 16 vCPUs (AMD EPYC, Intel Xeon).", "r²SCAN relaxation of the stack in our DFT code, 10 runs (225 atoms): 175 to 438 s each on 16 vCPUs (AMD EPYC, Intel Xeon)."]}